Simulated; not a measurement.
{"formula": "RbAu(IO3)4", "space_group": "C2", "property": "Mössbauer parameters", "of": {"nucleus": "197Au"}, "method": {"name": "r²SCAN", "program": "dft", "known_error": "Those of linear gold(I) were 11 to 38% too small, and those of square-planar gold(III) up to 1.9 mm/s off, most of all where the measured one is near zero."}, "notes": ["Spin–orbit coupling is left out, which can move the gradients at and beside Au and I. In our tests it moved some heavy elements' by next to nothing, and Bi's in Bi₂Se₃ by over half.", "The remaining notes are on the crystal's structure and ground state.", "In our tests on compounds of Rh, Ir, Pd, Pt or Au with oxygen or a halogen, the gap in r²SCAN was typically 30 to 50% narrower than HSE06's, which may itself be too wide."], "structure": {"cell": {"a": 13.637, "b": 5.549, "c": 8.395, "beta": 108.8}, "sites": [["Rb", "2a", 0, 0.0008, 0], ["Au", "2b", 0, 0.1697, 0.5], ["I", "4c", 0.1544, 0.4753, 0.3453], ["I", "4c", 0.1782, 0.4261, 0.833], ["O", "4c", 0.0297, 0.5481, 0.1996], ["O", "4c", 0.1007, 0.1513, 0.7307], ["O", "4c", 0.1185, 0.1665, 0.409], ["O", "4c", 0.15, 0.6371, 0.5292], ["O", "4c", 0.199, 0.3009, 0.04], ["O", "4c", 0.2025, 0.8355, 0.1973]], "relaxed_in": "r²SCAN", "starting_structure": "a measured one from the Crystallography Open Database"}, "values": {"sites": {"Au": {"isomer_shift_mm_per_s": null, "quadrupole_splitting_mm_per_s": 1.43, "Vzz_1e21_V_per_m2": 13.4, "asymmetry": 0.18, "Vzz_axis": "along b"}}}, "ground_state": {"method": "r²SCAN", "program": "dft", "energy_above_hull_meV_per_atom": 0, "magnetic_order": "none"}, "notes_on_the_results": {"notes": ["The parameters are for atoms at rest. Velocities are for the γ ray of 77.3 keV. The splitting has the sign of eQVzz, for the ground level's tabulated quadrupole moment Q of +547 mb (Stone, IAEA, INDC(NDS)-0833, 2021).", "At Au the isomer shift comes out as +0.71 mm/s.", "By Löwdin's projections in the DFT code, Au's d orbitals hold 8.98 electrons, and dxy + dx²−y² − (dxz + dyz)/2 − dz² is −0.73, with z along the axis of Vzz. These counts move charge from anions to cations, so they compare only between sites with like neighbours, and to about 0.03 electron. A positive imbalance makes Vzz more positive, but uneven p orbitals, which aren't counted, often outweigh it.", "The isomer shift is against a source in Pt, from the density at the nucleus by a straight line that is fitted to the measured shifts of 12 sites. It misses those by nearly a fifth of their range, so the shift isn't given as a value."]}, "run_times": {"this_property": ["r²SCAN single point with electric field gradients (18 atoms, 135 k-points): 55 s on 4 vCPUs (Intel Xeon).", "r²SCAN single point (18 atoms, 135 k-points): 21 s on 16 vCPUs (AMD EPYC).", "Together these used 9.3 vCPU-minutes."]}}